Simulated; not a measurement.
{"material": "amorphous Si₅₁Al₄₉ oxynitride with 12% N", "nominal_atomic_percent": {"Al": 18.45, "N": 7.48, "O": 54.86, "Si": 19.2}, "how_its_cells_were_made": "The learned potential PET-MAD-S 1.6 cooled 6 melts of about 100 atoms (starting temperature 3800 to 4300 K) at 84 to 95 K/ps, with its pressure corrected to DFT's, to 45% of their starting temperature, and then to 300 K in a few ps. VASP, in r²SCAN+rVV10 without spin, then relaxed each glass's atoms and volume at 0 K. Springs kept the hot anions from pairing. So fast a quench leaves more disorder than a real glass has, and the composition may really crystallise or unmix.", "cell": "Number 2 of 6. One cell's values scatter about the glass's.", "atoms_in_the_cell": {"Al": 18, "N": 8, "O": 55, "Si": 20}, "structure": {"method": "A learned potential's quench, last relaxed in r²SCAN+rVV10 by our DFT code.", "cubic_cell_side_angstrom": 10.802, "positions_angstrom": {"Al": [[8.33, 5.41, 2.73], [4.31, 8.78, 2.78], [1.93, 3.39, 0.35], [8.31, 1.04, 9.78], [5.46, 0.24, 2.3], [10.04, 6.13, 6.69], [2.69, 10.66, 8.23], [6.07, 7.08, 4.19], [2.64, 0.07, 4.26], [2.08, 5.63, 7.73], [6.91, 3.01, 8.07], [1.57, 8.06, 3.6], [6.99, 7.31, 1.7], [2.92, 2.53, 6.5], [1.75, 8.5, 0.78], [9.19, 1.34, 6.78], [3.02, 5.12, 2.43], [10.39, 4.37, 4.2]], "N": [[3.72, 0.1, 9.75], [0.6, 3.33, 9.78], [2.73, 6.73, 6.37], [9.8, 9.09, 9.37], [8.35, 1.57, 5.08], [10.06, 0.87, 10.12], [3.58, 4.82, 4.14], [7.43, 7.76, 10.77]], "O": [[0.48, 2.96, 3.81], [0.6, 2.32, 1.24], [4.95, 1.44, 1.22], [3.73, 6.17, 1.16], [6.89, 7.37, 8.05], [7.05, 7.79, 5.42], [1.13, 9.98, 0.28], [7.38, 4.24, 9.24], [1.45, 0.55, 3.08], [3.56, 2.83, 10.31], [2.6, 8.65, 2.31], [2.54, 1.2, 5.51], [7.13, 3.48, 6.45], [6.11, 3.31, 4.15], [4.41, 3.33, 6.23], [6.02, 8.31, 2.8], [9.72, 10.47, 6.89], [0.23, 5.37, 7.99], [0.06, 5.55, 5.32], [2.72, 5.86, 9.35], [8.62, 2.68, 0.06], [10.32, 2.71, 7.21], [0.74, 8.28, 7.15], [7.01, 0.68, 2.85], [8.05, 1.62, 8.16], [8.36, 5.7, 6.57], [5.43, 8.95, 9.39], [2.09, 9.09, 4.94], [5.36, 5.72, 5.49], [9.26, 7.85, 6.98], [6.61, 5.92, 2.91], [6.01, 3.72, 0.61], [8.15, 5.08, 1.0], [7.55, 10.42, 10.34], [10.78, 8.4, 3.25], [9.23, 9.33, 1.23], [1.7, 6.35, 3.11], [1.5, 4.8, 1.3], [0.6, 7.19, 0.82], [1.01, 10.45, 8.5], [5.59, 2.15, 8.88], [3.11, 1.6, 7.98], [3.22, 9.36, 7.25], [9.63, 1.18, 2.71], [3.43, 3.5, 1.74], [8.71, 9.81, 3.82], [1.95, 3.83, 7.35], [4.24, 10.44, 3.53], [8.56, 4.15, 4.1], [4.85, 9.66, 1.17], [8.53, 7.33, 2.64], [10.16, 5.32, 2.64], [3.23, 8.23, 10.49], [4.21, 7.52, 4.19], [5.23, 6.44, 9.89]], "Si": [[8.4, 0.6, 3.65], [10.15, 9.12, 7.65], [10.35, 2.36, 10.7], [0.62, 6.01, 1.89], [0.36, 1.69, 2.83], [0.43, 3.66, 8.11], [0.15, 10.31, 9.87], [4.39, 9.56, 10.42], [4.65, 2.92, 0.87], [7.73, 7.16, 6.71], [7.55, 3.08, 4.96], [6.31, 7.59, 9.51], [2.23, 8.39, 6.47], [7.51, 4.02, 0.01], [4.14, 1.64, 9.25], [3.71, 6.56, 10.41], [3.76, 6.22, 5.11], [8.5, 9.11, 10.58], [9.32, 8.76, 2.75], [4.94, 4.12, 4.95]]}}, "density": {"method": "The volume that VASP's r²SCAN+rVV10 gave after the learned potential's quench.", "known_error": "It was 4% from the measured density (root mean square) in 45 oxide glasses and dense films.", "g_per_cm3": 2.69}, "thermal_conductivity": {"method": "Calculated by the harmonic theory of Allen and Feldman, in r²SCAN+rVV10 without spin, by our plane-wave PAW DFT code. That relaxed the cell's atoms again at its volume, to 0.003 eV/Å, and found its force constants by perturbation theory, at 500 eV and Γ. They were interpolated to 4×4×4 wavevectors, with the long-ranged forces of the Born charges. A mode's diffusivity sums its couplings to the others by the heat flux, and we gave that sum's delta function a Gaussian's standard deviation of 1.5 meV, which is four spacings of the lower half of the modes. The modes have Bose–Einstein statistics, and the structure is frozen at every temperature. Anharmonicity, the long free paths of sound waves, any electrons' heat and a film's interfaces are left out.", "known_error": "It usually reads low, and it failed its check on films. For about 55 bulk oxide glasses at room temperature, it gave a median 0.8 of the measured value, and 0.65 to 1.1 for eight in ten. About a quarter of those were measured as diffusivities, which we multiplied by our own heat capacities. For 19 oxide and nitride films the median was 0.8 too, but that range was 0.5 to 1.6, and it predicted the changes between one laboratory's films no better than assuming none. In–Zn and In–Ga–Zn oxides read 0.45 to 0.75, and no oxide of Hf or Zr could be checked. Other temperatures are nearly unchecked, and the cold values can be much lower still, as Si₃N₄'s was at 100 K.", "at_300_k_w_per_m_k": 1.09, "along_x_y_and_z_at_300_k_w_per_m_k": [1.15, 1.02, 1.09], "by_temperature_w_per_m_k": {"100 K": 0.47, "150 K": 0.702, "200 K": 0.871, "250 K": 0.994, "300 K": 1.09, "400 K": 1.21, "500 K": 1.29, "600 K": 1.33}}, "dielectric_response": {"method": "Perturbation theory in r²SCAN+rVV10 by our DFT code, on a shifted 2×2×2 mesh, with the ions' part from the harmonic modes at Γ. One soft mode can dominate that part in a cell.", "known_error": "These weren't themselves checked against measurements. In 356 oxide cells both constants were a median 2% above those of a method in VASP, whose static constant erred by about 25% against measured oxides. That one was 1.6 to 1.8 times too high for five of nine films with much La or Zr, and only 0.4 to 0.6 of the four highest measured constants, those of Nb₂O₅, SrTa₂O₆, LaLuO₃ and a bismuth borate.", "electronic_dielectric_constant": 2.63, "static_dielectric_constant": 6.34, "mean_born_charges_e": {"Al": 2.75, "N": -2.04, "O": -1.75, "Si": 3.16}}, "run_times": ["r²SCAN+rVV10 relaxation, perturbation theory with a field and Allen–Feldman sums in our DFT code (101 atoms): 404 s on 16 vCPUs (Intel Xeon)."]}